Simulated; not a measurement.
{"formula": "YNbO4", "space_group": "I4_1/a", "property": "point defect", "of": {"defect": "Cl on O's site"}, "method": {"name": "HSE06 supercell at one k-point, with the atoms held where r²SCAN left them after a search in PBEsol, and corrected for its size", "program": "VASP 6.6.1, with our DFT code for the band gap and the permittivities, and pydefect 0.10.1 for the correction", "known_error": "Twenty donors' levels were 0.13 eV from measured ones on average, but the eight deeper than 0.1 eV were 0.3 off and the worst 1.2."}, "notes": ["Charges from +1 to −1 were calculated, in a supercell of 60 atoms whose images lie 9.9 Å apart. There, at one mean-value k-point, away from Γ, VASP relaxed eight defect structures with PBEsol, and then, with r²SCAN, the best at each charge that the defect held. A relaxation stops, often at its first step in the second functional, once it is predicted to gain under 4 meV more in the first or 8 meV in the second, and that gain is counted. One that runs out of steps may have up to 50 meV left. The size correction (after Kumagai and Oba) uses a static permittivity of 14 to 21 by axis.", "Only the nearest neighbours are listed, so longer bonds may be left out.", "In such a compound of Nb, HSE06's gap may be too wide as well as too narrow, and the levels' depths err with it.", "The remaining notes are on the crystal's structure and ground state.", "A measured crystal that otherwise matches it is reported with a distortion to a lower symmetry, which the calculated one lacks.", "In a wide-gap oxide of Ti, V, Nb, Ta, Mo or W, the gap in r²SCAN is typically 0 to 15% below the measured edge of absorption, by our tests."], "caution": "Some of these results are doubtful; see the notes after them.", "structure": {"origin_choice": 2, "cell": {"a": 5.198, "c": 10.983}, "sites": [["Y", "4a", 0, 0.25, 0.125], ["Nb", "4b", 0, 0.25, 0.625], ["O", "16f", 0.1774, 0, 0.2853]], "relaxed_in": "r²SCAN", "starting_structure": "a calculated one from the Materials Project"}, "values": {"host_band_gap_eV": 5.46, "stable_charges": [1, 0, -1], "transition_levels": [{"charges": "+1/0", "above_valence_band_eV": 3.97, "below_conduction_band_eV": 1.49}, {"charges": "0/-1", "above_valence_band_eV": 4.29, "below_conduction_band_eV": 1.16}]}, "ground_state": {"method": "r²SCAN", "program": "our DFT code", "energy_above_hull_meV_per_atom": 0, "magnetic_order": "none"}, "notes_on_the_results": {"notes": ["VASP then ran HSE06 on four of the defect's structures and on the perfect cell, with the atoms held. Those are the states that were stable in r²SCAN or might become so, and the hybrid hasn't tested any other charge. The valence-band top is the perfect cell's highest level, moved by r²SCAN's step from its k-point to the true top, and the gap of 5.5 eV is HSE06's by our DFT code.", "As the Fermi level rises through the gap, the defect's charge goes from +1 to 0, then −1. (+1/0) lies 3.97 eV above the valence-band top and 1.49 eV below the conduction-band bottom. (0/−1) lies 4.29 eV above the valence-band top and 1.16 eV below the conduction-band bottom.", "Counting from the valence-band top, the study from r²SCAN's energies, in the same gap, has (+1/0) at 3.86 eV; (0/−1) unsettled at 4.44 eV. That study's energy at a charge of 0 isn't plain r²SCAN's, whose self-interaction tends to spread a carrier. The trapped electron's energy is taken from its orbital, as calculated in the same structure without that carrier.", "At a charge of +1, it has 2 Nb at 2.42 to 2.87 Å, 2 Y at 2.62 Å and 6 O at 2.74 to 2.89 Å, where O had 2 Nb at 1.87 to 2.76 Å, 2 Y at 2.34 to 2.37 Å and 6 O at 2.71 to 2.82 Å. At a charge of 0, with one unpaired electron and 85% of the atoms' spin on one Nb, it has 2 Nb at 2.37 to 2.87 Å, 2 Y at 2.60 Å and 4 O at 2.75 to 2.86 Å, where O had 2 Nb at 1.87 to 2.76 Å, 2 Y at 2.34 to 2.37 Å and 4 O at 2.71 to 2.82 Å. At a charge of −1, it has 2 Nb at 2.50 to 2.85 Å, 2 Y at 2.64 to 2.70 Å and 8 O at 2.76 to 3.05 Å, where O had 2 Nb at 1.87 to 2.76 Å, 2 Y at 2.34 to 2.37 Å and 8 O at 2.71 to 2.99 Å, and lies 0.3 Å off the site, and one Nb atom has moved 0.9 Å away from the defect's site.", "With self-interaction taken out, the study in r²SCAN traps an electron 1.60 eV from the conduction-band bottom, at a charge of 0. Methods can differ by half an eV or more on such a carrier, even on one structure.", "Another form of this crystal is 3 meV per atom lower, so this one may be unstable to a distortion that this supercell can't hold."]}, "run_times": {"this_property": ["Our DFT code, r²SCAN single point (12 atoms, 75 k-points): 5 s on 4 vCPUs (AMD EPYC).", "Our DFT code, HSE06 single point with band energies (12 atoms, 32 k-points, bands at 3 k-points): 29 s on 16 vCPUs (AMD EPYC).", "Our DFT code, r²SCAN single point with band energies (12 atoms, 128 k-points, bands at 4 k-points): 8 s on 4 vCPUs (AMD EPYC).", "Our DFT code, r²SCAN DFPT Γ-point phonons, permittivity and Born charges with their ground state (12 atoms, 75 k-points, further k-points of its own for the field's response): 14 s on 16 vCPUs (AMD EPYC).", "pydefect, finite-size charge corrections, 13 runs: 2 to 3 s each on 4 vCPUs, summing to 29 s.", "Its runs, timed or not, include those on the perfect crystal, and the semilocal search for the defect's structures."]}}